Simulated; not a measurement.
{"step": "Ge• + HF → Ge–F + H", "site": "a dangling bond on Ge, backed by two Ge and one O", "place": "0.3 Å into the Ge from interface 2, the lower (001) face of Ge under Al₂O₃", "stack": "Al₂O₃ on Ge(001)", "series": ["a molecule that passivates one dangling bond and frees an H atom (at H114, a dangling bond on Ge, backed by two Ge and one O) in a stack of Al₂O₃ on Ge(001), by the molecule", "the step X• + HF → X–F + H (X is the site's own atom), at the dangling bonds in a stack of Al₂O₃ on Ge(001)"], "model": "The clean cell has 242 atoms and is 11.4 × 11.4 Å in the plane. It repeats 17 Å of Ge and 13 Å of amorphous Al₂O₃, with no vacuum. The cell is a periodic stack of 17 Å of Ge(001), at its own r²SCAN lattice in the plane, and 13 Å of amorphous Al₂O₃, of about 3.1 g/cm³. The channel's two faces have 25 Ge–O and 4 Ge–H bonds, and 2 Ge–Ge between their own atoms. The film has just enough oxygen to close every shell. The learned potentials NEP89 and PET-MAD melted the film and cooled it over about 140 ps, with restraints that kept the faces' chosen bonds, the layers and a small dipole, and kept it from crystallising. It was chosen from several such quenches for a clean gap and a weak field in the channel, in r²SCAN. r²SCAN made and undid 12 defects in it, to let it settle, and relaxed its atoms and its period. A real interface has many local structures, and this is only one model. ", "method": "Plane-wave PAW DFT in our DFT code, with waves that fade out about a cutoff of 510 eV and end at 561, the one k-point (¼, ¼, ¼) and 0.01 eV of Gaussian smearing. A model of springs sketched routes for this step, with its possible partners and the sides from which they meet. PET-MAD and another learned potential followed those, and proposed 2 routes. The meta-GGA r²SCAN took a single point at each one's top, and relaxed the ends of the lowest 1, with all atoms free in a fixed lattice. It ran a climbing-image nudged elastic band of five inner images on 1 of them. The screened hybrid HSE06 then relaxed that route's ends and band again. The values in the double range-separated hybrid HISS and the long-range corrected hybrid LC-ωPBE are single points on HSE06's structures. The values in r²SCAN+rVV10 and the GGA RPBE are single points on r²SCAN's structures. The periodic images of each stage's fitted dipole are removed by this study's own model of layered dielectrics. Every functional's start, top and end were solved with a search for lower electronic states. This is one step at one site of one model, and another mechanism can be lower. The energies have no vibrations, tunnelling or temperature.", "known_errors": "Against 10 measured activation energies of H₂'s reaction with dangling bonds and of the H's loss, with zero-point terms, HSE06 was 0.35 eV off on average (16% of their size). That missed our marks, but beat predicting no change between like cases. The others' mean misses were: HISS 0.36 eV (17%), r²SCAN 0.39 eV (18%). At the Si and Ge of a channel, its barriers counted from H₂ in the gas were on average 0.33 eV too low (21%), and its energies to free an H atom 0.48 eV too high (18%). Some of the measured barriers count from H₂ dissolved in the oxide, which could move that first error by 0.1 eV (6%) either way. Those are all in Si, SiGe, SiC or SiO₂, and no other material's, passivant's or step's energy was checked. In 162 cases drawn at random, a wider search from another seed found a top over 0.1 eV lower in r²SCAN for 11, by up to 1.05 eV (65% of its barrier). In 124 cases, VASP's r²SCAN barrier on the same structures differed by 0.01 eV on average (0.9%). A site alone was relaxed once from the clean stack's structure, with no search for lower forms. ", "notes": ["In HSE06 and r²SCAN the H that is given off ends bonded to O204, and not as a free atom.", "In HSE06 the start lies under 0.03 eV below the top, and so is hardly a minimum.", "In r²SCAN the start reacted as it relaxed, so it was relaxed again with Ge4–F243 held apart, at about a learned potential's distance. It is no minimum, and energies that count from it depend on that distance.", "In r²SCAN the program warned that the band's barrier is doubtful.", "In r²SCAN no point of the path is higher than its start, which stands for the top."], "conventions": "The reaction energy is the end's less the start's. Each is this route's own local minimum, with the reactants or the products side by side, and their lowest form can lie well under it. Atoms keep their numbers in the clean stack, but for added ones and the site's own H, which follow those, and z runs across the layers. Each near atom is given in one periodic image, so a bond may cross the cell's edge. An IAO charge is an atom's charge in our DFT code's intrinsic atomic orbitals.", "bonds_in_HSE06": {"broken": ["F243–H244"], "formed": ["Ge4–F243", "O204–H244"]}, "barrier_eV": {"HSE06": 0.0, "HISS": 0.02, "LC-ωPBE": 0.05, "r²SCAN": 0.0, "r²SCAN+rVV10": 0.0, "RPBE": 0.0}, "reverse_barrier_eV": {"HSE06": 0.21, "HISS": 0.22, "LC-ωPBE": 0.12, "r²SCAN": 0.22, "r²SCAN+rVV10": 0.23, "RPBE": 0.22}, "reaction_energy_eV": {"HSE06": -0.21, "HISS": -0.2, "LC-ωPBE": -0.07, "r²SCAN": -0.22, "r²SCAN+rVV10": -0.23, "RPBE": -0.22}, "eV over the neutral dangling bond alone and HF in the gas": {"start": {"HSE06": 0.21, "HISS": 0.13, "LC-ωPBE": 0.09, "r²SCAN": -0.01, "r²SCAN+rVV10": -0.19, "RPBE": 0.71}, "top": {"HSE06": 0.21, "HISS": 0.15, "LC-ωPBE": 0.14, "r²SCAN": -0.01, "r²SCAN+rVV10": -0.19, "RPBE": 0.71}, "end": {"HSE06": 0.0, "HISS": -0.07, "LC-ωPBE": 0.02, "r²SCAN": -0.24, "r²SCAN+rVV10": -0.42, "RPBE": 0.48}}, "eV over the neutral passivated site alone and a free H atom": {"start": {"HSE06": -1.62, "HISS": -1.52, "LC-ωPBE": -1.35, "r²SCAN": -1.7, "r²SCAN+rVV10": -1.77, "RPBE": -1.61}, "top": {"HSE06": -1.62, "HISS": -1.5, "LC-ωPBE": -1.3, "r²SCAN": -1.7, "r²SCAN+rVV10": -1.77, "RPBE": -1.61}, "end": {"HSE06": -1.83, "HISS": -1.71, "LC-ωPBE": -1.42, "r²SCAN": -1.92, "r²SCAN+rVV10": -2.0, "RPBE": -1.84}}, "reaction_energy_between_the_separated_parts_eV": {"HSE06": 1.83, "HISS": 1.64, "LC-ωPBE": 1.43, "r²SCAN": 1.68, "r²SCAN+rVV10": 1.58, "RPBE": 2.32}, "agreement_of_the_functionals": {"spread_of_the_barrier": "0.05 eV, where HSE06's barrier is 0.00 eV", "all_give_the_reaction_energy_one_sign": true}, "paths": {"HSE06": {"distance_along_it_angstrom": [0.0, 0.21, 0.34, 0.45, 0.57, 0.71, 0.82], "uncorrected_energy_eV": [0.0, 0.0, -0.02, -0.08, -0.14, -0.16, -0.17], "lengths_angstrom": {"Ge4–F243": [2.32, 2.2, 2.1, 2.01, 1.92, 1.89, 1.88], "O204–H244": [1.45, 1.31, 1.19, 1.09, 1.03, 1.01, 1.01], "F243–H244": [1.0, 1.06, 1.16, 1.28, 1.39, 1.46, 1.46]}}, "r²SCAN": {"distance_along_it_angstrom": [0.0, 0.03, 0.29, 0.41, 0.57, 0.72, 0.82], "uncorrected_energy_eV": [0.0, 0.0, -0.02, -0.08, -0.16, -0.18, -0.19], "lengths_angstrom": {"Ge4–F243": [2.35, 2.32, 2.14, 2.04, 1.92, 1.89, 1.88], "O204–H244": [1.45, 1.44, 1.24, 1.12, 1.04, 1.02, 1.02], "F243–H244": [1.01, 1.01, 1.13, 1.25, 1.4, 1.46, 1.47]}}}, "hydrogen's_vibrations_in_r²SCAN": {"moving_atoms_with_all_others_held": ["H244"], "harmonic_modes_per_cm": {"start": [964, 1172, 2294], "top": [964, 1172, 2294], "end": [993, 1283, 2738]}, "zero_point_energy_to_add_eV": {"barrier": {"H": 0.0, "D": 0.0}, "reverse_barrier": {"H": -0.036, "D": -0.026}, "reaction_energy": {"H": 0.036, "D": 0.026}}}, "rates": {"about": "Estimates as (kT/h) exp(−barrier/kT), with any zero-point term above, and with no entropy or tunnelling. They are for atoms that already lie as at that end, so the supply of a reactant isn't in them. A barrier under 0.15 eV has none, nor has a path with no top between its ends, or an end that is held or that lies over a dip. The isotope ratio is from the harmonic partition functions of the modes above. An error of 0.1 eV is a factor of 18 at 125 °C, and of 6 at 400 °C.", "reverse at 125 °C": {"log10_per_second": {"HSE06": 10.7, "HISS": 10.6}, "spread_in_decades": 0.1}, "reverse at 400 °C": {"log10_per_second": {"HSE06": 11.8, "HISS": 11.8}, "spread_in_decades": 0.0}}, "electrons_in_HSE06": {"gap of Ge, eV": 0.67, "start": {"iao_charges": {"F243": -0.45, "H244": 0.43, "Ge4": 0.7}, "hirshfeld_spins": {"Ge4": 0.38, "Ge15": 0.13, "Ge10": 0.06}, "localised orbitals over the valence edge of Ge": [{"eV": -0.15, "spin": "up", "filling": 1.0, "largest_shares": {"Ge4": 0.23, "Ge15": 0.12, "Ge23": 0.04, "Ge10": 0.04}}]}, "top": {"iao_charges": {"F243": -0.46, "H244": 0.41, "Ge4": 0.73}, "hirshfeld_spins": {"Ge4": 0.36, "Ge15": 0.14, "Ge10": 0.06}, "localised orbitals over the valence edge of Ge": [{"eV": -0.09, "spin": "up", "filling": 1.0, "largest_shares": {"Ge4": 0.23, "Ge15": 0.14, "Ge23": 0.04, "Ge10": 0.04}}]}, "end": {"iao_charges": {"F243": -0.51, "H244": 0.4, "Ge4": 0.82}, "hirshfeld_spins": {"Ge4": 0.3, "Ge15": 0.14, "F243": 0.05, "Ge10": 0.05}, "localised orbitals over the valence edge of Ge": [{"eV": 0.2, "spin": "up", "filling": 1.0, "largest_shares": {"Ge4": 0.22, "Ge15": 0.17, "Ge20": 0.05, "Ge23": 0.05}}]}}, "ends_in_HSE06": {"start": [{"atom": "F243", "bonds_angstrom": {"H244": 1.0}}, {"atom": "H244", "bonds_angstrom": {"F243": 1.0}}, {"atom": "Ge4", "bonds_angstrom": {"O110": 1.802, "Ge10": 2.511, "Ge15": 2.55}, "bond_angles_degrees": [97.5, 104.0, 113.7]}], "end": [{"atom": "F243", "bonds_angstrom": {"Ge4": 1.878}}, {"atom": "H244", "bonds_angstrom": {"O204": 1.011}}, {"atom": "Ge4", "bonds_angstrom": {"O110": 1.807, "F243": 1.878, "Ge10": 2.528, "Ge15": 2.685}, "bond_angles_degrees": [87.3, 90.6, 91.7, 99.9, 116.9, 170.4]}]}, "near_atoms_in_HSE06_angstrom": {"start": {"H244": [0.03, 0.05, 0.1], "F243": [0.68, 0.32, 0.8], "O204": [-0.61, -0.05, -1.2], "Al184": [0.86, 0.81, -1.79], "O111": [-1.94, 0.7, 1.29], "O121": [0.5, -2.41, -0.84], "Al191": [-2.3, 0.78, -1.01], "Al136": [-1.14, -1.89, -1.4], "Al159": [-2.27, -1.0, 1.23], "O173": [-1.0, -2.03, 1.6], "O190": [2.23, -0.32, -1.67], "O166": [1.32, 2.33, -1.05], "O172": [-2.68, -1.04, -0.56], "Ge4": [1.54, -1.13, 2.39], "O149": [-1.64, 2.42, -1.07], "Al195": [2.05, -2.07, -1.54], "Ge1": [-1.35, 1.69, 2.6], "O108": [-0.46, 3.08, 1.61], "O110": [3.0, -0.15, 1.99], "Ge10": [-0.06, 0.02, 3.94], "Ge15": [2.41, -2.87, 4.04]}, "top, those over 0.1 Å from the start": {"H244": [0.0, 0.0, 0.0]}, "end, those over 0.1 Å from the start": {"H244": [-0.16, -0.1, -0.26], "F243": [0.77, 0.14, 0.84], "Al184": [0.96, 0.85, -1.82], "Al136": [-1.16, -1.99, -1.42], "Ge4": [1.5, -0.95, 2.19], "O110": [3.07, -0.09, 1.91], "Ge15": [2.31, -2.82, 3.93]}}, "run_times": ["r²SCAN relaxation in our DFT code (242 atoms): 102 s on 16 vCPUs (AMD EPYC).", "r²SCAN single point with a search for lower states in our DFT code, 2 runs (241 to 242 atoms): 150 to 388 s each on 16 vCPUs (AMD EPYC, Intel Xeon 6975P-C).", "sketches of the reaction's routes from a model of springs: 4 s on 2 vCPUs (AMD EPYC).", "searches for saddles and their ends with a learned potential, and not DFT (243 atoms): 70 s on one shared H100.", "r²SCAN single point in our DFT code, 2 runs (243 atoms): 145 to 207 s each on 16 vCPUs (Intel Xeon, Intel Xeon 6975P-C).", "r²SCAN relaxation of a reaction's end in our DFT code, 4 runs (241 to 243 atoms): 245 to 744 s each on 16 vCPUs (AMD EPYC, Intel Xeon, Intel Xeon 6975P-C).", "search of the reaction's routes with the learned potential PET-MAD (243 atoms): 991 s on 16 vCPUs (AMD EPYC).", "r²SCAN elastic band in our DFT code (243 atoms): 1,035 s on 32 vCPUs (Intel Xeon).", "r²SCAN single point with a search for lower states in our DFT code, 3 runs (242 to 243 atoms): 14 to 17 s each on one H100.", "r²SCAN relaxation of a reaction's end in our DFT code (242 atoms): 12 s on one H100.", "HSE06 relaxation in our DFT code (242 atoms): 231 s on 32 vCPUs (AMD EPYC).", "HSE06 single point with a search for lower states in our DFT code, 5 runs (242 to 243 atoms): 46 to 55 s each on one H100.", "HSE06 relaxation of a reaction's end in our DFT code, 4 runs (241 to 243 atoms): 18 to 30 s each on one H100.", "HSE06 elastic band in our DFT code (243 atoms): 171 s on one H100.", "HSE06 single point with a search for lower states in our DFT code (241 atoms): 1,508 s on 32 vCPUs (Intel Xeon).", "HISS single point with a search for lower states in our DFT code, 5 runs (241 to 243 atoms): 60 to 91 s each on one H100.", "HISS single point with a search for lower states in our DFT code (242 atoms): 83 s on one H200.", "RPBE single point with a search for lower states in our DFT code, 3 runs (242 to 243 atoms): 15 to 18 s each on one H100.", "RPBE single point with a search for lower states in our DFT code, 2 runs (241 to 242 atoms): 232 to 279 s each on 16 vCPUs (Intel Xeon).", "r²SCAN+rVV10 single point with a search for lower states in our DFT code, 3 runs (242 to 243 atoms): 16 to 20 s each on one H100.", "r²SCAN+rVV10 single point with a search for lower states in our DFT code, 2 runs (241 to 242 atoms): 265 to 487 s each on 16 vCPUs (Intel Xeon, Intel Xeon 6975P-C).", "LC-ωPBE single point with a search for lower states in our DFT code, 5 runs (241 to 243 atoms): 95 to 119 s each on one H100.", "LC-ωPBE single point with a search for lower states in our DFT code (242 atoms): 7,113 s on 32 vCPUs (Intel Xeon).", "r²SCAN displacements of hydrogen in our DFT code, 2 runs (243 atoms): 513 to 1,075 s each on 16 vCPUs (AMD EPYC, Intel Xeon)."]}